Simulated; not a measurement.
{"formula": "Ca2Rh4InAs3", "space_group": "P-4m2", "property": "plasma frequency and Fermi velocity", "method": {"name": "r²SCAN", "program": "The DFT code and BoltzTraP2 26.3.1", "known_error": "In our tests on 28 metals, its plasma frequencies missed the measured ones by 13% in the median and were mostly too high, most of all in the magnets Fe and FeSn, at 1.7 and 2.6 times the measured."}, "notes": ["BoltzTraP2 interpolated the bands from 702 irreducible k-points. The sums over the Fermi surface are at 300 K, without spin–orbit coupling. The plasma frequency is Drude's, unscreened. All electrons are taken to have one mean free path λ, which isn't calculated. Correlations that make electrons heavier are left out."], "structure": {"cell": {"a": 4.147, "c": 10.691}, "sites": [["Ca", "2g", 0, 0.5, 0.2435], ["Rh", "1a", 0, 0, 0], ["Rh", "1b", 0.5, 0.5, 0], ["Rh", "2g", 0, 0.5, 0.6494], ["In", "1c", 0.5, 0.5, 0.5], ["As", "1d", 0, 0, 0.5], ["As", "2g", 0, 0.5, 0.8707]], "relaxed_in": "r²SCAN", "starting_structure": "a calculated one from the Alexandria database"}, "values": {"plasma_frequency_eV": 3.35, "rms_fermi_velocity_1e5_m_per_s": 4.55, "resistivity_times_mean_free_path_1e-16_ohm_m2": 21.2, "lowest_plasma_frequency_eV": 2.88, "highest_plasma_frequency_eV": 3.56, "resistivity_times_mean_free_path_along_best_axis_1e-16_ohm_m2": 18.4, "resistivity_times_mean_free_path_along_worst_axis_1e-16_ohm_m2": 31.0}, "ground_state": {"method": "r²SCAN", "program": "dft", "energy_above_hull_meV_per_atom": 82, "magnetic_order": "none"}, "notes_on_the_results": {"notes": ["The plasma frequency is 3.56 eV in the ab plane and 2.88 along c, with a root mean square of 3.35. On their own k-mesh, these sums have 0.38 states per eV and atom at the Fermi level.", "The resistivity times λ is 18.4 × 10⁻¹⁶ Ω m² in the ab plane and 31.0 along c, with a harmonic mean of 21.2."]}, "run_times": {"this_property": ["r²SCAN single point with band energies (10 atoms, 256 k-points, bands at 50 k-points): 23 s on 4 vCPUs (AMD EPYC).", "r²SCAN single point with band energies, 6 runs (10 atoms, 256 k-points): from 13 s (bands at 126 k-points) to 56 s (bands at 320 k-points) on 16 vCPUs, summing to 3.7 min.", "BoltzTraP2, band interpolation and Boltzmann transport, 4 runs (10 atoms, 8 bands): from 3 s (50 irreducible k-points) to 6 s (702 irreducible k-points) on 4 vCPUs (AMD EPYC), summing to 18 s.", "Together these used 62 vCPU-minutes."]}}